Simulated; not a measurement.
{"material": "Pt(001) on WO₃(−101) (monoclinic tungsten trioxide structure)", "family": "metal films on oxides and halides", "design": {"metal": "Pt(001)", "substrate": "WO3(-101)"}, "interface": "Pt(001) on WO₃(−101) (monoclinic tungsten trioxide structure)", "metal_structure": "fcc", "model": "A clean film on a clean face, at 0 K. It is strained to a common cell with at least six of its atoms to a layer, and never to a smaller one or a multiple of that, even where the two lattices match, so it usually meets the face at many different sites. The work of adhesion is the work to part them, or twice the metal's surface energy if that is less. The contact angle follows from it by the Young–Dupré equation.", "method": "r²SCAN+rVV10 with PAW at 450 eV, in the DFT code. The learned potential PET-MAD searched for the face's reconstruction and the film's placing, and DFT relaxed the lowest that it found, with the ceramic's lower half held and the film's outer layers rigid. There is no dipole correction. Each material's crystal and surface energy, and an insulator's band edges, were calculated once beforehand, and aren't among this design's timed runs.", "check_against_measurements": {"summary": "The work of adhesion was compared with published wetting, mostly read at second hand (Harding 1970, Ogino 1973, Li 1992, Gladkikh 2015, and others). Nearly all is of liquid drops, whose works were divided by 0.78, the median ratio of the liquids' measured tensions to the calculated surface energies. On 46 pairs, changes were 0.73 J/m² off, against 0.84 for predicting none, but changes of substrate alone were no better than predicting none, and Fe, Co and Ni on silica came out about 1 J/m² too low. So the least change is supported only for a change of metal. A single contact angle, fitted to all pairs, does better, at 0.60. Pairs that reacted in the laboratory were left out, though some are allowed here, such as Ti on MgO. The angle was not scored, and the height and the barrier are unchecked. Three pairs that were found later, on Y₂O₃ and BaTiO₃, were missed by 0.4 to 0.6 J/m², and leave those figures nearly as they are. Only 16 of the listed crystals were compared, so the rest are unchecked, as are films of Sb, Bi and compounds.", "properties": {"work of adhesion": {"bar": "missed, with an error in a change of 0.73 J/m² where at most 0.45 was allowed, and 73% of signs right where 80% were needed", "least_change_taken_as_resolved": "0.8 J/m²"}}, "failed": {"a work of adhesion's change between two substrates": "an error in a change of 0.68 J/m², against a bar of 0.45 and 0.60 for predicting no change"}}, "known_limit": "The work to part is the strained film's, while the metal's surface energy is the unstrained one. The contact angle, the cap on the work of adhesion and any interface energy therefore mix the two, and may be biased where the strain changes the film's area by over 5%, as it does in this cell. The size of that bias wasn't calculated.", "warnings": ["A barrier below about 1 eV may be no barrier at all, since r²SCAN's Fermi level stops near its own conduction edge, which lies up to 0.8 eV below HSE06's.", "There is no Hubbard U, and no spin unless the metal is a magnet, so electrons that pass to the oxide's cations are poorly described."], "work_of_adhesion_J_per_m2": 0.53, "work_to_part_J_per_m2": 0.53, "work_to_part_before_sides_relax_J_per_m2": 0.75, "work_to_part_by_PET_MAD_J_per_m2": 0.5, "given_back_as_sides_relax_J_per_m2": {"film": 0.04, "ceramic": 0.18}, "contact_angle_degrees": 142, "metal_surface_energy_J_per_m2": 2.5, "ceramic_surface_energy_mean_of_both_faces_J_per_m2": 0.78, "first_layer_above_highest_ceramic_atom_angstrom": 2.12, "first_layer_to_nearest_ceramic_atom": {"Pt–W": {"least_angstrom": 3.77, "mean_angstrom": 4.67, "film_atoms": 8, "film_atoms_near_the_least": 2, "near_means_within_angstrom": 0.35}, "Pt–O": {"least_angstrom": 2.07, "mean_angstrom": 3.29, "film_atoms": 8, "film_atoms_near_the_least": 2, "near_means_within_angstrom": 0.35}}, "in_the_top_angstrom_of_a_cell_of_the_bare_face": "2 O", "area_angstrom2": 56.6, "film_principal_strains": [-0.0296, -0.0534], "angle_as_laid_between_film_shortest_in_plane_bond_and_face_shortest_repeat_degrees": 45.7, "k_mesh": [4, 3, 1], "electron_barrier_with_HSE06_edges_eV": 0.12, "ceramic_HSE06_gap_on_its_mesh_eV": 3.1, "barrier_range_over_the_middle_atoms_eV": 0.4, "barrier_definition": "The bulk's HSE06 conduction edge, lined up on the electrostatic potential at the slab's middle atoms, less the slab's r²SCAN+rVV10 Fermi level. The range is the span of those atoms' line-ups. That span is between single sites of a thin, relaxed slab, and isn't the mean's error. In 173 test designs the innermost atoms alone moved the mean by at most about 0.25 eV.", "bulk_HSE06_and_r2SCAN_edges_seconds_on_16_CPUs": 1172, "crystals": ["WO₃ is indexed in P21/c, with a = 7.277 Å, b = 7.432 Å, c = 10.402 Å, β = 132.9°, as DFT relaxed it. It started from the Crystallography Open Database's entry 2106382, which PET-MAD relaxed first."], "structure_relaxed_by_PET_MAD": {"cell_angstrom": [[0.0, 7.432, 0.0], [-7.619, 0.0, 0.0], [0.0, 0.0, 35.598]], "elements": ["W", "W", "O", "O", "O", "O", "O", "O", "O", "O", "O", "O", "O", "O", "W", "W", "W", "W", "O", "O", "O", "O", "O", "O", "O", "O", "O", "O", "O", "O", "W", "W", "W", "W", "O", "O", "O", "O", "O", "O", "O", "O", "O", "O", "O", "O", "W", "W", "W", "W", "O", "O", "O", "O", "O", "O", "O", "O", "O", "O", "O", "O", "W", "W", "Pt", "Pt", "Pt", "Pt", "Pt", "Pt", "Pt", "Pt", "Pt", "Pt", "Pt", "Pt", "Pt", "Pt", "Pt", "Pt", "Pt", "Pt", "Pt", "Pt", "Pt", "Pt", "Pt", "Pt", "Pt", "Pt", "Pt", "Pt", "Pt", "Pt", "Pt", "Pt"], "positions_angstrom": [[-3.199, 3.783, 7.18], [-3.421, 0.087, 7.182], [-3.081, 5.615, 7.352], [-3.549, 0.102, 5.5], [-3.116, 3.643, 5.501], [-3.531, 1.896, 7.521], [-4.948, 3.947, 8.006], [-5.064, 7.19, 8.013], [-1.636, 0.184, 7.977], [-1.534, 3.516, 8.002], [-1.716, 5.498, 9.701], [-7.039, 3.962, 9.605], [-7.199, 7.054, 9.626], [-5.478, 1.789, 9.605], [-1.616, 7.284, 9.821], [-5.035, 3.512, 9.832], [-5.47, 7.227, 9.907], [-1.115, 3.585, 9.886], [-4.997, 5.517, 10.19], [-3.28, 3.38, 10.058], [-3.351, 0.192, 10.033], [-1.067, 1.796, 10.076], [-1.172, 7.16, 11.707], [-1.157, 3.978, 11.703], [-5.533, 3.433, 11.713], [-5.512, 0.277, 11.705], [-5.001, 5.64, 13.18], [-3.254, 0.377, 13.228], [-3.35, 3.508, 13.229], [-1.046, 1.931, 13.272], [-5.446, 3.93, 13.497], [-1.131, 0.16, 13.502], [-1.663, 3.876, 13.569], [-4.968, 0.214, 13.574], [-1.735, 5.644, 13.806], [-7.063, 7.24, 13.857], [-7.157, 4.077, 13.858], [-5.4, 1.922, 13.892], [-4.865, 4.004, 15.402], [-4.866, 7.165, 15.404], [-1.664, 0.266, 15.412], [-1.64, 3.458, 15.413], [-1.611, 5.542, 17.08], [-7.052, 3.88, 16.984], [-7.118, 7.201, 16.977], [-5.31, 1.835, 16.958], [-1.628, 7.357, 17.202], [-4.942, 3.601, 17.176], [-5.368, 7.3, 17.205], [-1.168, 3.616, 17.218], [-5.031, 5.55, 17.549], [-3.222, 3.487, 17.552], [-3.336, 0.17, 17.567], [-1.132, 1.82, 17.469], [-1.101, 7.238, 19.144], [-1.033, 3.936, 19.154], [-5.496, 3.436, 19.117], [-5.563, 0.32, 19.113], [-6.785, 5.633, 19.829], [-7.138, 7.307, 21.789], [-6.92, 3.868, 21.796], [-7.403, 1.915, 20.11], [-7.017, 3.841, 20.03], [-7.157, 0.113, 20.034], [-1.922, 9.318, 23.83], [0.474, 7.939, 23.747], [-4.729, 9.296, 23.898], [-3.29, 7.0, 23.887], [-1.0, 5.576, 23.989], [0.502, 10.672, 23.748], [-5.612, 5.605, 23.96], [-3.311, 11.612, 23.882], [-1.289, 11.115, 25.932], [0.623, 9.299, 25.972], [-5.141, 11.181, 25.96], [-3.242, 9.308, 26.134], [-1.3, 7.493, 25.935], [0.56, 5.592, 26.16], [-5.136, 7.429, 25.958], [-3.175, 5.585, 26.148], [-1.278, 9.307, 28.135], [0.627, 7.449, 28.135], [-5.088, 9.307, 28.135], [-3.183, 7.449, 28.135], [-1.278, 5.591, 28.135], [0.627, 11.165, 28.135], [-5.088, 5.591, 28.135], [-3.183, 11.165, 28.135], [-1.278, 11.165, 30.098], [0.627, 9.307, 30.098], [-5.088, 11.165, 30.098], [-3.183, 9.307, 30.098], [-1.278, 7.449, 30.098], [0.627, 5.591, 30.098], [-5.088, 7.449, 30.098], [-3.183, 5.591, 30.098]]}, "structure_relaxed_by_DFT": {"cell_angstrom": [[0.0, 7.432, 0.0], [-7.619, 0.0, 0.0], [0.0, 0.0, 35.598]], "elements": ["W", "W", "O", "O", "O", "O", "O", "O", "O", "O", "O", "O", "O", "O", "W", "W", "W", "W", "O", "O", "O", "O", "O", "O", "O", "O", "O", "O", "O", "O", "W", "W", "W", "W", "O", "O", "O", "O", "O", "O", "O", "O", "O", "O", "O", "O", "W", "W", "W", "W", "O", "O", "O", "O", "O", "O", "O", "O", "O", "O", "O", "O", "W", "W", "Pt", "Pt", "Pt", "Pt", "Pt", "Pt", "Pt", "Pt", "Pt", "Pt", "Pt", "Pt", "Pt", "Pt", "Pt", "Pt", "Pt", "Pt", "Pt", "Pt", "Pt", "Pt", "Pt", "Pt", "Pt", "Pt", "Pt", "Pt", "Pt", "Pt", "Pt", "Pt"], "positions_angstrom": [[-3.199, 3.783, 7.18], [-3.421, 0.087, 7.182], [-3.081, 5.615, 7.352], [-3.549, 0.102, 5.5], [-3.116, 3.643, 5.501], [-3.531, 1.896, 7.521], [-4.948, 3.947, 8.006], [-5.064, 7.19, 8.013], [-1.636, 0.184, 7.977], [-1.534, 3.516, 8.002], [-1.716, 5.498, 9.701], [-7.039, 3.962, 9.605], [-7.199, 7.054, 9.626], [-5.478, 1.789, 9.605], [-1.616, 7.284, 9.821], [-5.035, 3.512, 9.832], [-5.47, 7.227, 9.907], [-1.115, 3.585, 9.886], [-4.997, 5.517, 10.19], [-3.28, 3.38, 10.058], [-3.351, 0.192, 10.033], [-1.067, 1.796, 10.076], [-1.172, 7.16, 11.707], [-1.157, 3.978, 11.703], [-5.533, 3.433, 11.713], [-5.512, 0.277, 11.705], [-5.001, 5.64, 13.18], [-3.254, 0.377, 13.228], [-3.35, 3.508, 13.229], [-1.046, 1.931, 13.272], [-5.446, 3.93, 13.497], [-1.131, 0.16, 13.502], [-1.663, 3.876, 13.569], [-4.968, 0.214, 13.574], [-1.742, 5.654, 13.786], [-7.057, 7.228, 13.836], [-7.164, 4.09, 13.838], [-5.412, 1.932, 13.877], [-4.879, 4.012, 15.38], [-4.854, 7.168, 15.379], [-1.642, 0.286, 15.388], [-1.638, 3.463, 15.389], [-1.665, 5.563, 17.021], [-7.054, 3.943, 17.002], [-7.111, 7.182, 16.992], [-5.345, 1.848, 16.914], [-1.643, 7.391, 17.207], [-4.926, 3.616, 17.182], [-5.36, 7.324, 17.206], [-1.171, 3.66, 17.22], [-4.972, 5.558, 17.506], [-3.207, 3.452, 17.538], [-3.348, 0.248, 17.553], [-1.105, 1.84, 17.427], [-1.141, 7.22, 19.102], [-1.077, 3.971, 19.13], [-5.441, 3.465, 19.082], [-5.508, 0.296, 19.101], [-6.799, 5.63, 19.777], [-7.192, 7.41, 21.714], [-6.912, 3.766, 21.712], [-7.388, 1.914, 19.892], [-7.019, 3.811, 19.966], [-7.154, 0.088, 19.966], [-1.847, 9.319, 23.828], [0.549, 7.947, 23.711], [-4.652, 9.304, 23.847], [-3.238, 6.98, 23.841], [-0.914, 5.585, 23.935], [0.568, 10.683, 23.714], [-5.578, 5.609, 23.925], [-3.252, 11.644, 23.839], [-1.304, 11.148, 25.925], [0.598, 9.308, 25.971], [-5.135, 11.17, 25.933], [-3.23, 9.311, 26.101], [-1.309, 7.47, 25.929], [0.578, 5.594, 26.115], [-5.136, 7.45, 25.933], [-3.208, 5.592, 26.116], [-1.31, 9.309, 28.091], [0.595, 7.451, 28.091], [-5.119, 9.309, 28.091], [-3.214, 7.451, 28.091], [-1.31, 5.593, 28.091], [0.595, 11.168, 28.091], [-5.119, 5.593, 28.091], [-3.214, 11.168, 28.091], [-1.31, 11.168, 30.054], [0.595, 9.31, 30.054], [-5.119, 11.168, 30.054], [-3.214, 9.31, 30.054], [-1.31, 7.451, 30.054], [0.595, 5.593, 30.054], [-5.119, 7.451, 30.054], [-3.214, 5.593, 30.054]]}, "run_times": ["search of a film's placings with PET-MAD (96 atoms): 96 s on 16 vCPUs (AMD EPYC).", "r²SCAN+rVV10 relaxation of a slab, 5 runs (32 to 96 atoms): 32 to 279 s each on 16 vCPUs (AMD EPYC, Intel Xeon).", "r²SCAN+rVV10 levels of a slab (96 atoms): 78 s on 16 vCPUs (AMD EPYC)."]}